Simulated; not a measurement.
{"series": "Capture at the levels of B_Ga–Ga_i in wurtzite GaN", "what_changes": "the charge", "about": "These values are gathered from the members' own records, and the series may have further members that aren't given here. A pair of members is compared in the methods that have both. The methods disagree on it if two put it in opposite orders, each by more than any stated margin, and it's otherwise too close to tell if one is within that margin. Signs are counted likewise. A percentage is null where the mean size is within the margin. Agreement between methods doesn't show that they're right.", "quantities": [{"quantity": "the level above the valence band, in eV", "methods_and_checks": ["DFT, in supercells of 120 to 224 sites, with the screened hybrid HSE06, r²SCAN with 1/ε∞ of exact exchange (DD-r²SCAN), the middle-range hybrid HISS and plain r²SCAN. Each has its own band edges and its own curves, along the line between the two charges' minima. A small v is a vacancy. HSE06's levels passed their lab check, missing 55 measured ones, mostly in Si, Ge and GaN, by 0.13 eV on average (10% of the gap), while HISS's and r²SCAN's failed it. HSE06's differences within a host missed by 0.14 eV, nearly their own mean size, its only three in oxides were about 0.4 eV too shallow, and no gate oxide or silicon nitride was checked."], "members": [{"member": "(+3/+2)", "note": "+2 is never the stable charge if another defect of the same atoms counts at +3 and +1. Its own record has further notes. In B_Ga–Ga_i(+3), B has left its site. In B_Ga–Ga_i(+2), B has left its site.", "HSE06": 2.63, "DD-r²SCAN": 2.82, "HISS": 3.16, "r²SCAN": 1.98}, {"member": "(0/-1)", "note": "It's outside the gap in r²SCAN."}]}, {"quantity": "the mean of the two charges' relaxation energies, in eV", "methods_and_checks": ["DFT, in supercells of 120 to 224 sites, with the screened hybrid HSE06, r²SCAN with 1/ε∞ of exact exchange (DD-r²SCAN), the middle-range hybrid HISS and plain r²SCAN. Each has its own band edges and its own curves, along the line between the two charges' minima. A small v is a vacancy. These missed their lab check: 20 in HSE06, mostly in GaN, were too large by 0.17 eV on average (53% of their mean), as an offset and not a factor, though changes within a host were good to 28%."], "members": [{"member": "(+3/+2)", "note": "+2 is never the stable charge if another defect of the same atoms counts at +3 and +1. Its own record has further notes. In B_Ga–Ga_i(+3), B has left its site. In B_Ga–Ga_i(+2), B has left its site. HSE06's, DD-r²SCAN's, HISS's and r²SCAN's rest on an extended curve.", "HSE06": 1.07, "DD-r²SCAN": 1.21, "HISS": 1.32}, {"member": "(0/-1)"}]}, {"quantity": "the classical barrier to capturing an electron, in eV, where the level is in the gap and the curves give one under 2.5", "methods_and_checks": ["DFT, in supercells of 120 to 224 sites, with the screened hybrid HSE06, r²SCAN with 1/ε∞ of exact exchange (DD-r²SCAN), the middle-range hybrid HISS and plain r²SCAN. Each has its own band edges and its own curves, along the line between the two charges' minima. A small v is a vacancy. These missed their lab check: half of 16 in HSE06 were 0.12 to 2.3 eV where the measured activation energy is under 0.09, so a high one doesn't show that the real capture is slow."], "members": [{"member": "(+3/+2)", "note": "+2 is never the stable charge if another defect of the same atoms counts at +3 and +1. Its own record has further notes. In B_Ga–Ga_i(+3), B has left its site. In B_Ga–Ga_i(+2), B has left its site. HSE06's, DD-r²SCAN's, HISS's and r²SCAN's rest on an extended curve.", "HSE06": 0.03, "DD-r²SCAN": 0.01, "HISS": 0.02, "r²SCAN": 0.05}, {"member": "(0/-1)"}]}]}